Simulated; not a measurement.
{"formula": "Ba3Bi2O7", "space_group": "I4/mmm", "property": "phonon-limited electrical resistivity", "method": {"name": "An attempt at harmonic phonons and their coupling to the electrons by linear response in PBEsol, with spin–orbit coupling", "program": "dft", "known_error": "In our tests on 16 heavy metals it gave 0.6 to 1.3 times the measured resistivities, and typically 0.85 times."}, "notes": ["The second relaxation has no spin–orbit coupling.", "It's in PBEsol since we don't run r²SCAN's linear response with spin–orbit coupling."], "caution": "The crystal's structure or ground state is in some doubt; see the notes after the results.", "structure": {"cell": {"a": 4.376, "c": 22.163}, "sites": [["Ba", "2a", 0, 0, 0], ["Ba", "4e", 0, 0, 0.186], ["Bi", "4e", 0, 0, 0.3998], ["O", "2b", 0, 0, 0.5], ["O", "4e", 0, 0, 0.3006], ["O", "8g", 0, 0.5, 0.0987]], "relaxed_in": "r²SCAN", "starting_structure": "a calculated one from the Alexandria database"}, "values": {"resistivity_300K_microohm_cm": null}, "ground_state": {"method": "r²SCAN", "program": "dft", "energy_above_hull_meV_per_atom": 21, "magnetic_order": "none"}, "notes_on_the_results": {"notes": ["No value is given. In PBEsol it has an imaginary harmonic phonon, of 15.3i meV at q = (0.33, 0.33, 0) in the reciprocal axes of the cell that is given. The crystal may distort, or be held by its atoms' own motion, or the functional may be wrong. In that phonon, O has 100% of the atoms' mean square displacement. That displacement is 55% in the plane of a and b and 45% along c. Of the mean square motion between O and its nearest neighbours (Bi), 93% is along the bonds and the rest across them. For the linear response, the crystal was first relaxed again in PBEsol, where its volume is 1.5% smaller.", "The remaining notes are on the crystal's structure and ground state.", "The crystal lies 21 meV per atom above another structure of this formula, one built by analogy with a form of Ba₃Sn₂O₇, in space group P2_1/m.", "By the formula's charges, its Bi has a partly filled s shell, so in the real crystal those ions may split into two valences and open a gap. In our tests BaBiO₃, SrBiO₃ and BiO₂ were metals with one Bi site, but had gaps in lower forms with two."]}, "run_times": {"this_property": ["PBEsol single point, 2 runs (12 atoms): 7 s (49 k-points) and 26 s (512 k-points) on 4 vCPUs (Intel Xeon).", "PBEsol relaxation (12 atoms, 243 k-points, 6 steps): 21 s on 4 vCPUs (Intel Xeon).", "PBEsol+SOC DFPT electron–phonon coupling with its ground state, Boltzmann resistivity and Eliashberg equations, stopped early after an imaginary phonon (12 atoms, 243 k-points, 9-point q-mesh): 17 min on 60 vCPUs (Intel Xeon).", "Together these used 17 vCPU-hours."]}}